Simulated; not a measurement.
{"formula": "CsSmCdSe3", "space_group": "Cmcm", "property": "the gap in a hybrid made for molecules, with unscreened exchange at long range", "method": {"name": "a long-range corrected hybrid, starting from the crystal as relaxed in r²SCAN+rVV10", "program": "dft", "settings": {"hybrid": "LC-wPBE"}, "run_in": "LC-ωPBE", "as_run": ["The DFT code calculated the crystal as relaxed in r²SCAN+rVV10, with no atom moved, in LC-ωPBE, which has no exact exchange at short range and 100% at long range, on PBE."], "in_general": "CAM-B3LYP (Yanai et al., 2004) and LC-ωPBE (Vydrov and Scuseria, 2006) lack a crystal's screening. Spin–orbit coupling and zero-point motion are left out. Allowing for those, in our tests CAM-B3LYP's gaps were 1 to 3 eV too wide in semiconductors and main-group oxides, and LC-ωPBE's 4 to 5, reaching 5 and 7 with partly filled d shells. CAM-B3LYP was within about 1 eV in alkali halides and alkaline-earth fluorides. The DFT code gives the levels and the moments. Our own scripts find the band edges, taking levels between the k-mesh's points from a like hybrid of shorter range.", "caveats": ["The 4f electrons of Sm are held in the core, so these bands lack their levels, some of which may really lie inside a gap.", "Our PAW files hold the 4f electrons of Sm in the core, as those of a trivalent ion, so its 4f moments and levels are left out unless a method treats that shell by name."]}, "notes": ["The DFT code calculated the crystal as relaxed in r²SCAN+rVV10, with no atom moved, in LC-ωPBE, which has no exact exchange at short range and 100% at long range, on PBE.", "The 4f electrons of Sm are held in the core, so these bands lack their levels, some of which may really lie inside a gap."], "structure": {"cell": {"a": 4.306, "b": 15.795, "c": 11.225}, "sites": [["Cs", "4c", 0, 0.2572, 0.25], ["Sm", "4a", 0, 0, 0], ["Cd", "4c", 0, 0.5419, 0.25], ["Se", "4c", 0, 0.9399, 0.25], ["Se", "8f", 0, 0.3771, 0.5483]], "relaxed_in": "r²SCAN+rVV10", "starting_structure": "a measured one from the Crystallography Open Database"}, "values": {"band_gap_by_LC-ωPBE_in_eV": 7.68}, "notes_on_the_results": {"notes": ["Band gap (LC-ωPBE): 7.68 eV, direct, at Γ. r²SCAN+rVV10's own gap is 2.56 eV, and direct."]}, "run_times": {"this_calculation": ["LC-ωPBE single point (12 atoms, 24 k-points): 2.0 min on 16 vCPUs (AMD EPYC).", "The DFT code, double-range-separated hybrid single point with band energies (12 atoms, 24 k-points, bands at 3 k-points): 2.3 min on 16 vCPUs (AMD EPYC).", "Together these used 69 vCPU-minutes."]}}